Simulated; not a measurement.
{"formula": "CuMnP2S6", "space_group": "C2", "property": "magnetic ground state among collinear orders", "method": {"name": "r²SCAN+rVV10", "program": "dft", "known_error": "On insulators without a U in our tests, it told rightly whether a magnet has a net moment or is an antiferromagnet in 124 of 135, missed measured ordered moments by 0.4 μB on average, and gave an order to 9 of 22 that really have none. Its competing phases and elements may have used one too. Put on one zero, their energies agreed within 0.13 meV per atom in nine of ten, but about one magnetic run in fifty ended in another state."}, "notes": ["The moments are spins alone, and a site's is that within a sphere whose radius is about 0.4 of its atom's shortest bond.", "A label such as S2 counts that element's sites, in the structure's order."], "caution": "Some of these results are doubtful; see the notes after them.", "structure": {"cell": {"a": 6.034, "b": 10.13, "c": 6.846, "beta": 109.54}, "sites": [["Cu", "2a", 0, 0, 0], ["Mn", "2a", 0, 0.6558, 0], ["P", "4c", 0.0536, 0.3279, 0.1695], ["S", "4c", 0.245, 0.4925, 0.2601], ["S", "4c", 0.2449, 0.8306, 0.2328], ["S", "4c", 0.2386, 0.1573, 0.2466]], "relaxed_in": "r²SCAN+rVV10", "starting_structure": "a calculated one, made by putting other elements into a structure from the Materials Project or the Crystallography Open Database and relaxing it with the learned potential PET-OMat"}, "values": {"magnetic_order": "antiferromagnetic", "kind_of_order_is_decided_in_this_method": true, "net_moment_μB_per_formula_unit": 0.0, "site_moments_μB": {"Cu": [0.32, -0.32], "Mn": [4.17, -4.17], "S2": [0.04, -0.04], "S3": [0.07, -0.07, 0.04, -0.04]}, "list_of_orders": [{"order": "the ground state's order (spins opposed in half of the Mn–Mn pairs at 5.90 Å and none at 6.82 Å)", "energy_meV_per_magnetic_atom": -9.4}, {"order": "spins opposed in half of the Mn–Mn pairs at 5.90 Å and all at 6.82 Å", "energy_meV_per_magnetic_atom": -7.2}, {"order": "parallel spins on Mn with Cu opposed", "energy_meV_per_magnetic_atom": 0}, {"order": "spins opposed in none of the Mn–Mn pairs at 5.90 Å and all at 6.82 Å", "energy_meV_per_magnetic_atom": 0.7}, {"order": "spins opposed in all of the Mn–Mn pairs at 5.90 Å and all at 6.82 Å", "energy_meV_per_magnetic_atom": 4.1}]}, "ground_state": {"method": "r²SCAN+rVV10", "program": "dft", "energy_above_hull_meV_per_atom": 25}, "notes_on_the_results": {"notes": ["By their coarse meshes of k-points, the list's energies can be several meV off.", "Spins are opposed in half of the Mn–Mn pairs at 5.90 Å and in all at 6.03 Å. The spins form alternating (110) layers, 5.0 Å apart.", "This is the lowest state found from 11 collinear starts. The list's distances and energies, per Mn, are from rougher runs with fewer k-points, on the structure relaxed from parallel spins. With the two compared states relaxed and with the full k-points, this state lies 11.7 meV per Mn below the state whose large Mn spins are parallel. The list leaves out further states, from +4.9 up.", "Calculated moments can open a gap as narrow as this crystal's in one that is really a metal, as r²SCAN's do in TaSe₂, though a real gap may also be wider."]}}